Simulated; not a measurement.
{"formula": "Sc5Al2Sb", "space_group": "I4/mcm", "property": "relaxed structure and formation energy", "method": {"name": "r²SCAN", "program": "dft", "known_error": "On alloys and other crystals with few anions or none in our tests, it missed measured formation enthalpies by 0.05 eV per atom and volumes by 1.5% on average. Its competing phases and elements may have used any of our builds. Put on one zero, their energies agreed within 0.13 meV per atom in nine of ten, but about one magnetic run in fifty ended in another state."}, "notes": ["The values with spin–orbit coupling rest on a further run, with no atom moved. All the others leave it out.", "The hull is built from a list of measured and predicted phases of these elements, in the same method. Most of those were relaxed by a learned potential and then loosely by DFT, which in a few left the potential's cell as it was.", "In our tests the cohesive energies of 22 transition metals missed by 0.4 eV per atom on average, and a compound carries its elements' errors in proportion.", "The states at the Fermi level are averaged over about 0.1 eV.", "A label such as Sc1 counts that element's sites, in the structure's order.", "The formation energy is relative to hcp Sc (ferromagnetic in r²SCAN, unlike the real metal; the moments lower that metal by about 40 meV per Sc atom), fcc Al and rhombohedral Sb.", "Our list of phases has no other structure of this formula, so none was compared."], "structure": {"cell": {"a": 7.656, "c": 11.921}, "sites": [["Sc", "4c", 0, 0, 0], ["Sc", "16l", 0.1565, 0.6565, 0.1482], ["Al", "8h", 0.3617, 0.8617, 0], ["Sb", "4a", 0, 0, 0.25]], "relaxed_in": "r²SCAN", "before_relaxation": {"source": "a calculated one from the Alexandria database", "space_group": "I4/mcm", "cell": {"a": 7.658, "c": 11.944}, "sites": [["Sc", "4c", 0, 0, 0], ["Sc", "16l", 0.156, 0.656, 0.1487], ["Al", "8h", 0.3607, 0.8607, 0], ["Sb", "4a", 0, 0, 0.25]]}}, "values": {"formation_energy_eV_per_atom": -0.563, "energy_above_hull_meV_per_atom": 35, "cohesive_energy_eV_per_atom": 4.3, "band_gap_eV": 0.0, "states_at_fermi_level_per_eV_per_atom": 0.72, "unenhanced_sommerfeld_coefficient_mJ_per_K2_per_mol_of_atoms": 1.69, "density_g_per_cm3": 3.81, "volume_Å3_per_atom": 21.83, "magnetic_order": "none", "formation_energy_with_spin_orbit_eV_per_atom": -0.563, "band_gap_with_spin_orbit_eV": 0.0, "states_at_fermi_level_with_spin_orbit_per_eV_per_atom": 0.72, "dimensions_of_bonding": 3, "is_polar": false, "nearest_neighbours_Å": {"Sc–Al": 2.84, "Sc–Sb": 2.98}, "neighbours": {"Sc1": "4 Al at 2.96 Å, 2 Sb at 2.98 Å and 8 Sc at 3.39 Å", "Sc2": "3 Al (1 at 2.84 and 2 at 2.87 Å), 2 Sb at 3.13 Å and 7 Sc at 3.16 to 3.53 Å", "Al": "8 Sc (2 at 2.84, 4 at 2.87 and 2 at 2.96 Å) and 1 Al at 2.99 Å", "Sb": "10 Sc (2 at 2.98 and 8 at 3.13 Å)"}, "lowest_mixture_of_other_formulas": [{"formula": "Sc2Al", "space_group": "P6_3/mmc", "share_of_atoms": 0.375, "formation_energy_eV_per_atom": -0.376, "structure_is_from": "the Materials Project"}, {"formula": "Sc2Sb", "space_group": "P4/nmm", "share_of_atoms": 0.375, "formation_energy_eV_per_atom": -0.899, "structure_is_from": "the Materials Project"}, {"formula": "ScAl", "space_group": "Pbam", "share_of_atoms": 0.25, "formation_energy_eV_per_atom": -0.479, "structure_is_from": "OQMD"}], "energy_above_that_mixture_meV_per_atom": 35}, "notes_on_the_results": {"notes": ["DFT reaches this structure both by itself and after a learned potential has taken the relaxation's first steps. No distortion of lower symmetry was looked for, except any that an order of spins or orbitals brings, so the crystal may be unstable against one.", "No lower state came from starting with parallel or opposed spins."]}, "run_times": {"relaxation_and_ground_state": ["The learned potential PET-MAD, first guess at the structure, which DFT may not use (16 atoms): 12 s on 4 vCPUs (Intel Xeon).", "r²SCAN single point, 8 runs (16 atoms): from 11 s (5×5×5 k-mesh, light settings) to 32 s (5×5×5 k-mesh, spin-polarised, light settings) on 4 vCPUs (AMD EPYC), summing to 2.8 min.", "r²SCAN single point, 4 runs (spin-polarised, light settings): from 9 s (16 atoms, 5×5×5 k-mesh) to 31 s (32 atoms, 64 k-points) on 16 vCPUs (AMD EPYC), summing to 82 s.", "r²SCAN relaxation, 4 runs (16 atoms): from 7 s (5×5×5 k-mesh, 2 steps) to 44 s (5×5×5 k-mesh, spin-polarised, 8 steps) on 16 vCPUs (AMD EPYC), summing to 99 s.", "r²SCAN single point with band energies (16 atoms, 5×5×5 k-mesh, bands at 70 k-points): 14 s on 16 vCPUs (AMD EPYC).", "r²SCAN single point with density of states (16 atoms, 75 k-points, 600-point k-mesh for the density of states): 9 s on 16 vCPUs (AMD EPYC).", "r²SCAN+SOC single point with density of states (16 atoms, 75 k-points, 600-point k-mesh for the density of states): 46 s on 16 vCPUs (Intel Xeon).", "Together these used 79 vCPU-minutes."]}}